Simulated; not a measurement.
{"formula": "Ni2PdO4", "space_group": "Cmmm", "property": "altermagnetism and spin splitting", "method": {"name": "r²SCAN+U (U = 2.4 eV on Ni)", "program": "dft", "known_error": "Its classing of a given order agreed with a second analysis for all 137 antiferromagnets in our tests, and r²SCAN overstated the largest splitting by 40% in the one metal that we set against photoemission (Yang et al., arXiv:2405.12575)."}, "notes": ["These values belong to the calculated collinear order, which may well not be the real one, and another order would have others.", "In the calculated order, spins are opposed in all of the Ni–Ni pairs at 2.94 Å and in none at 3.00 Å. The real crystal's pattern can be another.", "A mean splitting is over a k-mesh with points where symmetry allows no splitting, which in our tests made it typically 5% too low, and can hide most of a small one.", "The remaining notes are on the crystal's structure and ground state.", "In our tests on oxides of divalent Mn or Ni, the gap in r²SCAN with a U was mostly too narrow, by up to 1.8 eV.", "r²SCAN+U can choose the wrong magnetic order, or give one to a crystal that really has none."], "caution": "Some of these results are doubtful; see the notes after them.", "structure": {"cell": {"a": 5.885, "b": 8.462, "c": 2.998}, "sites": [["Ni", "4e", 0.25, 0.25, 0], ["Pd", "2c", 0.5, 0, 0.5], ["O", "4g", 0.2756, 0, 0], ["O", "4j", 0, 0.2643, 0.5]], "relaxed_in": "r²SCAN+U (U = 2.4 eV on Ni)", "starting_structure": "a calculated one from the Alexandria database"}, "values": {"is_altermagnet": true, "largest_spin_moment_within_a_sphere_μB": 1.68, "wave_type": "d", "mean_splitting_in_the_top_1_eV_of_filled_states_eV": 0.092, "mean_splitting_in_the_bottom_1_eV_of_empty_states_eV": 0.005, "largest_splitting_in_those_filled_states_eV": 0.567, "is_clearly_below_other_sorts_of_order": false, "best_other_order_less_best_altermagnet_meV_per_magnetic_atom": 0.5}, "ground_state": {"method": "r²SCAN+U", "program": "dft", "energy_above_hull_meV_per_atom": 13, "magnetic_order": "antiferromagnetic"}, "notes_on_the_results": {"notes": ["It is an altermagnet, of d-wave type. No translation or inversion takes one spin's atoms to the other's, but a twofold rotation does. So the two spins' bands are split, with a sign that changes across two surfaces through Γ. Of the orders that were searched, the best that isn't an altermagnet lies within 0.5 meV per Ni of it, which is too close to rank. That compares the best order of each sort on the structure and k-points of the search's rougher runs, and so leaves out what each gains by relaxing. An order that alternates from cell to cell is no altermagnet. For each of the 5 distinct ways to double the cell, the one that is most like this order was also run, with no atom moved from this order's own relaxed structure. The lowest of those, which alternates across the (021) planes, lies 0.6 meV per Ni higher. The energy that is given for the best other order counts the lowest of the doubled cells too.", "The splittings leave out spin–orbit coupling, and are between each band and the same band of the other spin at its k-point. The largest splitting found in the top 1 eV of the filled states is 0.57 eV, between −1.10 and −0.53 eV from the valence top, at a point near k = (0.5, 0.5, 0.45). Bands are paired in order of energy, which understates a splitting where they cross. Here k is in the reciprocal axes of the conventional cell."]}, "run_times": {"this_property": ["r²SCAN+U single point, 4 runs (spin-polarised): from 15 s to 31 s (both of those: 14 atoms, 192 k-points) on 4 vCPUs (AMD EPYC), summing to 81 s.", "r²SCAN+U single point, 2 runs (14 atoms, 192 k-points, spin-polarised): 20 to 22 s each on 16 vCPUs (AMD EPYC).", "Together these used 17 vCPU-minutes."]}}